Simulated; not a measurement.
{"formula": "ZnS", "space_group": "F-43m", "property": "the elastic constants, and the bulk, shear and Young's moduli", "method": {"name": "small strains, starting from the crystal as relaxed in BEEF-vdW", "program": "VASP 6.6.1", "run_in": "BEEF-vdW", "as_run": ["VASP strained the relaxed crystal, in BEEF-vdW."], "in_general": "The cell is strained slightly along each independent direction, its atoms are relaxed, and the elastic constants are read from the stresses, in the ground state's own method and magnetic order. The moduli are Hill's means for a dense polycrystal at 0 K. They say how a perfect crystal gives at first, and nothing of when it yields or breaks. Our DFT code, VASP or ABINIT gives the forces and stresses, and our own scripts fit the constants to them. Outside our DFT code they also relax the atoms, and they correct VASP's stress for its cutoff."}, "notes": ["VASP strained the relaxed crystal, in BEEF-vdW."], "values": {"bulk_modulus_in_GPa": 66, "shear_modulus_in_GPa": 33, "Young's_modulus_in_GPa": 85}, "structure": {"cell": {"a": 5.472}, "sites": [["Zn", "4a", 0, 0, 0], ["S", "4c", 0.25, 0.25, 0.25]], "relaxed_in": "BEEF-vdW", "starting_structure": "a measured one from the Crystallography Open Database"}, "notes_on_the_results": {"notes": ["Elastic constants in GPa (atoms relaxed under strains of about 1%): C₁₁ = 93.1, C₁₂ = 53.0, C₄₄ = 45.7.", "A polycrystal, by Hill's mean: bulk modulus 66.3 GPa, shear modulus 32.8 GPa, Young's modulus 84.5 GPa, Poisson's ratio 0.29."]}, "run_times": {"this_calculation": ["The learned potential PET-OMat, finite-difference Hessian to precondition DFT's relaxation, 2 runs (2 atoms): 8 to 11 s each on 4 vCPUs.", "VASP, BEEF-vdW relaxation in a fixed cell for the elastic constants, 2 runs (2 atoms, 432 k-points, 2 steps): 24 to 33 s each on 16 vCPUs (AMD EPYC).", "Together these used 16 vCPU-minutes."]}}